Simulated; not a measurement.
{"formula": "Zr4Co2In3Sn2", "space_group": "P2/m", "property": "Bader charges", "method": {"name": "r²SCAN, with Bader's analysis of the density", "program": "our DFT code", "known_error": "In our tests on over 100 crystals, our DFT code's and VASP's mean charges of an element differed by 0.01 e in the median, and by about 0.3 e at most, in perchlorates, where our DFT code's match a calculation with all the electrons."}, "notes": ["Sites are numbered by element in the order of the structure's list, and are given only where an element's atoms differ by 0.05 e or more.", "A Bader charge is not an oxidation state: in a salt it's usually smaller, and in an alloy it also counts how the atoms share the space.", "Our own script averages the atoms' charges, and gives any maximum of the density on a bond between two like atoms of a non-metal or metalloid to those atoms.", "Electrons between the atoms, as in an electride, count as an atom's unless the density has a maximum there.", "The values leave out spin–orbit coupling.", "The remaining notes are on the crystal's structure and ground state.", "r²SCAN puts the magnetic metals Cr, Fe and Co too low in energy beside many of their compounds, so one that has been made can seem unstable, most of all where that element is among its competing phases.", "r²SCAN can give a metal moments that are too large, or that the real one lacks, and can choose the wrong order."], "values": {"mean_charges_e": {"Zr": 1.3, "Co": -1.17, "In": -0.47, "Sn": -0.72}, "charges_of_unlike_sites_e": {"Zr1": 1.34, "Zr2": 1.25, "In1": -0.4, "In2": -0.5}, "mean_basin_volumes_Å3": {"Zr": 15.9, "Co": 16.8, "In": 24.9, "Sn": 26.2}}, "structure": {"cell": {"a": 7.531, "b": 3.284, "c": 9.081, "beta": 93.29}, "sites": [["Zr", "2m", 0.2921, 0, 0.5584], ["Zr", "2m", 0.3162, 0, 0.145], ["Co", "2n", 0.4309, 0.5, 0.3651], ["In", "1b", 0, 0.5, 0], ["In", "2n", 0.0502, 0.5, 0.3306], ["Sn", "2n", 0.3409, 0.5, 0.8507]], "relaxed_in": "r²SCAN", "starting_structure": "a calculated one, made by putting other elements into a structure from the Materials Project or the Crystallography Open Database and relaxing it with the learned potential PET-OMat"}, "ground_state": {"method": "r²SCAN", "program": "our DFT code", "energy_above_hull_meV_per_atom": 55, "magnetic_order": "antiferromagnetic"}, "run_times": {"this_property": ["Our DFT code, r²SCAN single point with Bader charges (11 atoms, 400 k-points, spin-polarised): 2.6 min on 16 vCPUs (AMD EPYC)."]}}